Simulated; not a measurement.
{"formula": "SrSe2", "space_group": "I4/mcm", "property": "Bader charges", "method": {"name": "r²SCAN+rVV10, with Bader's analysis of the density", "program": "our DFT code", "known_error": "In our tests on over 100 crystals, our DFT code's and VASP's mean charges of an element differed by 0.01 e in the median, and by about 0.3 e at most, in perchlorates, where our DFT code's match a calculation with all the electrons."}, "notes": ["A Bader charge is not an oxidation state: in a salt it's usually smaller, and in an alloy it also counts how the atoms share the space.", "Our own script averages the atoms' charges, and gives any maximum of the density on a bond between two like atoms of a non-metal or metalloid to those atoms."], "caution": "The crystal's structure or ground state is in some doubt; see the notes after the results.", "values": {"mean_charges_e": {"Sr": 1.5, "Se": -0.75}, "mean_basin_volumes_Å3": {"Sr": 19.0, "Se": 31.5}}, "structure": {"cell": {"a": 6.425, "c": 7.945}, "sites": [["Sr", "4a", 0, 0, 0.25], ["Se", "8h", 0.1321, 0.6321, 0]], "relaxed_in": "r²SCAN+rVV10", "starting_structure": "a calculated one from the Alexandria database"}, "ground_state": {"method": "r²SCAN+rVV10", "program": "our DFT code", "energy_above_hull_meV_per_atom": 6, "magnetic_order": "none"}, "notes_on_the_results": {"notes": ["The remaining notes are on the crystal's structure and ground state.", "Learned potentials relaxed some other structures of this formula and put them higher, and DFT didn't calculate them, so one may still be lower.", "At its size, the gap in r²SCAN+rVV10 is typically 20 to 40% too narrow, by our tests, and can be under half the real one."]}, "run_times": {"this_property": ["Our DFT code, r²SCAN+rVV10 single point with Bader charges (6 atoms, 6×6×6 k-mesh): 10 s on 4 vCPUs (AMD EPYC)."]}}